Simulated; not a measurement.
{"formula": "La3AuC", "space_group": "C2/m", "property": "orbital make-up of the electronic states", "method": {"name": "r²SCAN, with Löwdin's projections of the states", "program": "our DFT code", "known_error": "In our tests on 61 crystals, our DFT code and VASP agreed within 0.05 eV on a centre and 1 point on a share nine times in ten, but another choice of orbitals often changes a share by 10 to 60% of itself, and typically moves a centre by 0.1 eV, or by 0.3 for an early metal's d and 0.7 for a metal's p."}, "notes": ["Our DFT code projects the states on free atoms' orbitals, made orthogonal by Löwdin's method, and our own script averages over energy, so counts and shares are approximate.", "A shell's centre is the mean energy of the middle 80% of its filled states, over all its element's atoms, and its marks are the means around their 10% and 90% points. Its count includes its share of the bonds, so a formally empty shell has one too.", "Energies are from the Fermi level, and states are counted down to −12 eV, or −17 for La 5d and C 2p. A shell may have gaps between its marks, so its centre is a mean and needn't be a level. Weight in a distant band can pull a mark far out, and the centre too.", "Densities of states are of both spins, and are converged to about 5%, except beside narrow peaks and in dips. Those at the Fermi level are averaged over about 0.1 eV, so beside a steep edge they take in its tail.", "The rest of the states lies in shells that aren't named, such as most elements' outer s, or in no orbital, as between the atoms. Most metals' empty p shells aren't projected on, so their neighbours' counts and shares take in part of that weight.", "The d shell of La is wide enough to take in part of the neighbours' states, so its weight in the filled states and at the Fermi level can be too high.", "The f shell of La is empty in the free atom, so its count is mixed in from other states, and its weight in the filled states and at the Fermi level depends much on the projection.", "These states are calculated without spin–orbit coupling, which would split Au 5d."], "caution": "The crystal's structure or ground state is in some doubt; see the notes after the results.", "values": {"filled_shells": {"La 5d": {"electrons_per_atom": 2.1, "centre_eV": null, "lower_mark_eV": null, "upper_mark_eV": -0.2}, "La 4f": {"electrons_per_atom": 0.2, "centre_eV": -1.67, "lower_mark_eV": -5.7, "upper_mark_eV": -0.2}, "Au 5d": {"electrons_per_atom": 9.5, "centre_eV": -4.88, "lower_mark_eV": -5.3, "upper_mark_eV": -4.4}, "C 2p": {"electrons_per_atom": 3.1, "centre_eV": -1.76, "lower_mark_eV": -2.6, "upper_mark_eV": -1.1}}, "states_at_the_fermi_level_per_eV_per_atom": 0.53, "mean_states_per_eV_per_atom_in_ranges_from_the_fermi_level": {"−1.5 to 0 eV": 0.65, "−0.3 to 0 eV": 0.88, "0 to 0.3 eV": 0.7, "0 to 1.5 eV": 0.95}, "shares_at_the_fermi_level_percent": {"La 5d": 69, "La 4f": 6, "C 2p": 5, "Au 5d": 2, "the rest": 19}, "states_at_the_fermi_level_per_eV_per_atom_of_its_element": {"La 5d": 0.61, "La 4f": 0.053, "Au 5d": 0.042, "C 2p": 0.14}}, "structure": {"cell": {"a": 14.744, "b": 3.907, "c": 9.541, "beta": 93.89}, "sites": [["La", "4i", 0.0438, 0, 0.2071], ["La", "4i", 0.2443, 0, 0.8124], ["La", "4i", 0.3541, 0, 0.4835], ["Au", "4i", 0.4006, 0, 0.0571], ["C", "4i", 0.197, 0, 0.3462]], "relaxed_in": "r²SCAN", "starting_structure": "a calculated one from the Alexandria database"}, "ground_state": {"method": "r²SCAN", "program": "our DFT code", "energy_above_hull_meV_per_atom": 40, "magnetic_order": "antiferromagnetic"}, "notes_on_the_results": {"notes": ["Part of La 5d lies far down, among the s bands, which pull its lower mark down to −6.4 eV, and can pull its centre too, which comes out at −1.76 eV, so neither is given as a value.", "Within 1.5 eV of the Fermi level the density of states, per eV and atom and averaged over about 0.1 eV, is highest (1.40) at the lower end of that range. Within 1.5 eV of the Fermi level it is lowest (0.14) at −1.00 eV.", "The remaining notes are on the crystal's structure and ground state.", "Only some starts reach its moments, and DFT often gives such a metal moments that the real one lacks, so this one's may not be real."]}, "run_times": {"this_property": ["Our DFT code, r²SCAN single point with density of states (20 atoms, 300 k-points, 1,156-point k-mesh for the density of states, spin-polarised): 7.1 min on 16 vCPUs (Intel Xeon)."]}}